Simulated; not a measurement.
{"formula": "FeCo4Al3", "space_group": "P4/mmm", "property": "magnetic moments under pressure", "method": {"name": "r²SCAN, from cells of slightly less and more volume with the shape and atoms relaxed, at 0 K", "program": "dft", "known_error": "In our tests of r²SCAN on three strongly magnetic metals, the net moment's fall with pressure was within 12% of the measured one in two of them, but three times too small in YFe₂, and in 29 crystals whose d ln m/d ln V was 1 or more, another meta-GGA found no magnetic order in half, and typically differed by a factor of two in the rest."}, "notes": ["The remaining notes are on the crystal's structure and ground state.", "r²SCAN puts the magnetic metals Cr, Fe and Co too low in energy beside many of their compounds, so one that has been made can seem unstable, most of all where that element is among its competing phases.", "r²SCAN can give a metal moments that are too large, or that the real one lacks, and can choose the wrong order."], "caution": "The crystal's structure or ground state is in some doubt; see the notes after the results.", "structure": {"cell": {"a": 2.827, "c": 11.403}, "sites": [["Fe", "1a", 0, 0, 0], ["Co", "2h", 0.5, 0.5, 0.1208], ["Co", "2h", 0.5, 0.5, 0.3754], ["Al", "1b", 0, 0, 0.5], ["Al", "2g", 0, 0, 0.2493]], "relaxed_in": "r²SCAN", "starting_structure": "a calculated one from the Alexandria database"}, "values": {"log_moment_slope_with_log_volume": 0.61, "hydrostatic_bulk_modulus_GPa": 192}, "ground_state": {"method": "r²SCAN", "program": "dft", "energy_above_hull_meV_per_atom": 21, "magnetic_order": "ferromagnetic", "kind_of_order_is_decided_in_this_method": false}, "notes_on_the_results": {"notes": ["With 2% less and more volume (steps of 0.02 in ln V), and the shape and atoms relaxed, in the same magnetic order, the pressure changes by +3.99 and −3.67 GPa, which is a bulk modulus of 192 GPa. Each 1% of volume changes a by 0.33% and c by 0.34%.", "The integral of the spin density's size, which is 0.86 μB per atom, changes by −1.23% when squeezed and by +1.22% when stretched, so d ln m/d ln V is 0.61. The net moment changes by −0.031 and +0.027 μB per formula unit.", "The remaining notes are on the crystal's structure and ground state.", "The magnetic order is undecided, since the lowest states are too close to rank with confidence."]}, "run_times": {"this_property": ["r²SCAN relaxation in a fixed cell, 5 runs (8 atoms, 972 k-points, spin-polarised): from 14 s to 19 s (both of those: 3 steps) on 16 vCPUs (AMD EPYC), summing to 82 s."]}}